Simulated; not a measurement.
{"reaction": "Se(NEt2)2 + H2O → Se(NEt2)(OH) + HNEt2", "what": "Exchange of NEt2 in bis(diethylamido)selenium with H2O, in the gas", "ligands": {"NEt2": "diethylamido", "OH": "hydroxo"}, "about": "Each species is calculated as one uncharged molecule in vacuum, in its lowest form found, whatever its form in a real solid, liquid or vapour. Molecules are chosen to fill series, and some have never been made.", "series": ["Exchange of NEt2 in M(NEt2)2 with H2O, in the gas", "Exchange of X in SeX2 with H2O, in the gas"], "method": {"program": "The DFT code, in Gaussian basis sets, with all electrons and scalar relativity (X2C).", "structures": "Shapes, conformers and spins were searched with the learned potential OrbMol-v2. The lowest few of each spin were then relaxed in PBE0-D3(BJ), which also gave the harmonic vibrations. That used x2c-TZVPPall on C and H, and the energies' basis on other atoms.", "energies": "Single points on those structures, each with a search for lower electronic states, in x2c-TZVPPall (quadruple zeta from K on) with added diffuse functions, and with no counterpoise correction. Open shells are unrestricted, and so is a singlet where that lowers it. Each species has the spin that is lowest in ωB97M-V, which is the main method. ωB97M(2) is a double hybrid.", "CCSD(T)": "On restricted Hartree–Fock orbitals, in x2c-TZVPPall, plus MP2's change on going to x2c-QZVPPall with added diffuse functions. Hf to Hg instead have cc-pwCVTZ-PP and cc-pwCVQZ-PP, with core potentials. The valence is correlated, with any shells just under it, and the rest is frozen. It isn't extrapolated to a complete basis.", "thermal_terms": "An ideal gas at 1 bar, of rigid rotors with PBE0-D3(BJ)'s unscaled harmonic vibrations. The entropy of modes under about 100 cm⁻¹ is damped by Grimme's formula. Only one conformer counts, so entropies and free energies of floppy molecules are rough. All the methods share these terms, and the spin–orbit shift.", "charges_and_bond_orders": "Intrinsic charges and spin populations come from the DFT code's own form of intrinsic atomic orbitals, and bond orders are Wiberg–Mayer indices in similar orbitals.", "spin_orbit_coupling": "Only degenerate radicals' first-order lowering is counted, from their PBE0 orbitals, or for a free atom from the DFT code's built-in PBE atom."}, "check_against_measurements": "This reaction counts as unchecked, as the check had too few cases like it. On 30 measured exchange enthalpies (nearly all the mean, per ligand, of replacing all of a centre's halides, methyls or hydrides with HF or water), ωB97M-V is off by a mean of 5 kJ/mol (11%), and passes the marks that were set beforehand.", "check_of_the_search": "Of 139 random reactions that were searched again, with 2.5 times the effort and other random starts, 0 of 263 species and 2 of 32 saddles came out over 4 kJ/mol lower. The largest fall in a barrier was 41 kJ/mol (13%). The reaction enthalpies moved by a mean of 0.1 kJ/mol (0.04%). That leaves out 1 whose repeat hadn't ended.", "products_less_reactants": {"enthalpy_at_298_K_kJ_per_mol": {"ωB97M-V": 19.6, "PBE0-D3(BJ)": 19.5, "r²SCAN-D4": 14.8, "ωB97M(2)": 21.6, "CCSD(T)": 28.9}, "agreement": "The 5 values agree on its sign. They span 14 kJ/mol, or 72% of ωB97M-V's.", "its_parts_kJ_per_mol": {"ωB97M-V electronic energy": 15.8, "spin–orbit shift": 0.0, "PBE0-D3(BJ) zero-point energy": 7.7, "heating to 298 K": -4.0}, "PBE0-D3(BJ)_entropy_at_298_K_J_per_mol_K": 42, "ωB97M-V_Gibbs_energy_at_1_bar_kJ_per_mol": {"298 K": 7, "500 K": -2, "700 K": -11}, "D3(BJ)_dispersion's_part_of_PBE0's_value_kJ_per_mol": 17.7}, "barrier": {"path": "One step, in the reactant's spin, in which one molecule of the co-reactant binds to the centre, and passes a hydrogen to the leaving ligand's donor atom. No other mechanism was searched, and one may be faster. Any complex of the two reactants isn't calculated here. Where a Lewis acid meets a base such as NH3 or H2O, the barrier from their complex can be higher by 100 kJ/mol or more.", "search": "It's the lowest found in 48 tries with the learned potential OrbMol-v2, refined in PBE0-D3(BJ). It was followed downhill to both sides in PBE0-D3(BJ) too.", "check_against_measurements": "This kind of step is unchecked, as the check had no such case. A check on 9 measured activation energies (of β-hydride elimination from alkyls of B, Al and Ga, and of the decay of SiH4, Si2H6 and GeH4) missed its marks, as only 5 gave a saddle in PBE0. With ωB97M-V added for such saddles, 9 of the same cases give one, and ωB97M-V is off by a mean of 10 kJ/mol (6.3%), and most on Si2H6, whose saddle lies under its products. Its changes between like molecules are 83% off, and too few are clear for a verdict.", "from_the_separate_reactants_to_the_saddle_without_tunnelling": {"enthalpy_at_298_K_kJ_per_mol": {"ωB97M-V": 125.3, "PBE0-D3(BJ)": 110.4, "r²SCAN-D4": 90.1, "ωB97M(2)": 123.6, "CCSD(T)": 127.4}, "agreement": "The 5 values agree on its sign. They span 37 kJ/mol, or 30% of ωB97M-V's.", "its_parts_kJ_per_mol": {"ωB97M-V electronic energy": 120.0, "spin–orbit shift": 0.0, "PBE0-D3(BJ) zero-point energy": 10.2, "heating to 298 K": -4.9}, "PBE0-D3(BJ)_entropy_at_298_K_J_per_mol_K": -154, "ωB97M-V_Gibbs_energy_at_1_bar_kJ_per_mol": {"298 K": 171, "500 K": 203, "700 K": 235}, "D3(BJ)_dispersion's_part_of_PBE0's_value_kJ_per_mol": -9.4}, "saddle_in_PBE0-D3(BJ)": {"imaginary_wavenumber_cm⁻¹": 143, "breaking": [{"bond": "O–H", "length_Å": 1.813, "order": 0.08}, {"bond": "Se–N", "length_Å": 2.483, "order": 0.28}], "forming": [{"bond": "N–H", "length_Å": 1.023, "order": 0.79}, {"bond": "Se–O", "length_Å": 2.035, "order": 0.54}], "moving_hydrogen's_intrinsic_charge_e": 0.31, "centre's_intrinsic_charge_e": 0.47, "atoms_Å": "Se 0.000 0.000 0.000; C 0.845 -2.834 2.656; C 0.791 -2.490 1.176; N 1.163 -1.113 0.912; C 2.597 -0.883 0.944; C 2.987 0.554 1.216; H 0.164 -2.192 3.216; H 1.847 -2.709 3.071; H 0.550 -3.873 2.813; H 1.436 -3.178 0.611; H -0.228 -2.632 0.815; H 3.009 -1.515 1.738; H 3.070 -1.230 0.016; H 2.558 0.894 2.160; H 4.074 0.636 1.277; H 2.633 1.222 0.432; C 2.414 -0.251 -2.653; C 1.700 -1.575 -2.510; N 0.350 -1.423 -2.004; C -0.433 -2.647 -2.088; C -1.885 -2.431 -1.726; H 1.898 0.395 -3.366; H 3.432 -0.405 -3.013; H 2.460 0.277 -1.699; H 1.674 -2.085 -3.485; H 2.246 -2.240 -1.834; H -0.364 -3.048 -3.111; H 0.024 -3.396 -1.435; H -2.441 -3.363 -1.843; H -2.338 -1.675 -2.369; H -1.989 -2.085 -0.698; O -0.908 0.797 -1.637; H -0.146 -0.640 -2.438; H -0.404 1.596 -1.808"}}, "rates": {"method": "Transition-state theory for this one path, with no tunnelling or recrossing, for a free precursor molecule in 100 Pa of the co-reactant. It's capped where the step or its reverse would outrun the collisions of hard spheres 5 Å across. Where the two bind by over about 90 kJ/mol, most of the precursor can be held as their complex, and reacts more slowly than this. It's the forward rate alone, in the high-pressure limit, so a small molecule at a reactor's pressure can be far slower, and a surface far faster. The rates aren't checked against measurements, and an error of 10 kJ/mol changes one 8-fold at 300 °C. The methods share their entropies, whose error can be tenfold too, and isn't in the spread.", "200 °C": {"log10_of_the_rate_per_s": {"ωB97M-V": -12.0, "PBE0-D3(BJ)": -10.3, "r²SCAN-D4": -8.1, "ωB97M(2)": -11.8, "CCSD(T)": -12.2}, "spread_across_methods_in_powers_of_ten": 4.1, "in_ωB97M-V": {"set_by": "the saddle", "ΔH_kJ_per_mol": 125, "log10_of_the_prefactor_of_exp(−ΔH/RT)_per_s": 1.8}}, "300 °C": {"log10_of_the_rate_per_s": {"ωB97M-V": -9.5, "PBE0-D3(BJ)": -8.2, "r²SCAN-D4": -6.3, "ωB97M(2)": -9.4, "CCSD(T)": -9.7}, "spread_across_methods_in_powers_of_ten": 3.4, "in_ωB97M-V": {"set_by": "the saddle", "ΔH_kJ_per_mol": 125, "log10_of_the_prefactor_of_exp(−ΔH/RT)_per_s": 1.9}}, "400 °C": {"log10_of_the_rate_per_s": {"ωB97M-V": -7.8, "PBE0-D3(BJ)": -6.6, "r²SCAN-D4": -5.0, "ωB97M(2)": -7.6, "CCSD(T)": -7.9}, "spread_across_methods_in_powers_of_ten": 2.9, "in_ωB97M-V": {"set_by": "the saddle", "ΔH_kJ_per_mol": 125, "log10_of_the_prefactor_of_exp(−ΔH/RT)_per_s": 2.0}}}, "species": [{"species": "Se(NEt2)2", "name": "bis(diethylamido)selenium", "formula": "C8H20N2Se", "spin": "singlet", "starts_relaxed": {"by the learned potential": 72, "by DFT, until clearly higher": 2}, "in_PBE0-D3(BJ)": {"bonds_to_the_centre": [{"ligand": "NEt2", "count": 1, "distances_Å": {"Se–N": 1.836}, "bond_order": 0.95, "relaxed_force_constant_N_per_m": 258, "ligand's_intrinsic_charge_e": -0.19}, {"ligand": "NEt2", "count": 1, "distances_Å": {"Se–N": 1.853}, "bond_order": 0.9, "relaxed_force_constant_N_per_m": 245, "ligand's_intrinsic_charge_e": -0.22}], "angles_degrees": {"N–Se–N": [103]}, "centre's_charge_e": {"intrinsic": 0.41, "Bader": 0.69}, "dipole_moment_D": 1.37, "highest_filled_level_eV": -6.14, "orbital_gap_eV": 5.91, "zero_point_energy_kJ_per_mol": 731.3, "entropy_at_298_K_J_per_mol_K": 510, "strongest_harmonic_infrared_bands_[cm⁻¹,km/mol]": [[1398, 58], [2982, 105], [3053, 65], [3130, 112], [3137, 56]], "atoms_Å": "Se 0.000 0.000 0.000; C -0.662 -2.073 2.408; C 0.764 -1.736 2.031; N 0.928 -0.372 1.541; C 2.319 0.064 1.549; C 2.462 1.570 1.511; H -1.328 -2.027 1.546; H -1.035 -1.373 3.157; H -0.708 -3.082 2.822; H 1.393 -1.819 2.923; H 1.156 -2.467 1.309; H 2.754 -0.309 2.482; H 2.890 -0.401 0.734; H 1.967 2.022 2.372; H 3.517 1.848 1.529; H 2.015 1.989 0.609; C 2.652 0.112 -2.059; C 1.367 -0.612 -2.387; N 0.723 -1.197 -1.217; C -0.138 -2.331 -1.523; C -1.364 -2.024 -2.368; H 2.468 0.940 -1.374; H 3.099 0.520 -2.968; H 3.369 -0.566 -1.594; H 0.698 0.061 -2.943; H 1.587 -1.445 -3.065; H 0.483 -3.078 -2.032; H -0.449 -2.778 -0.577; H -1.948 -2.930 -2.543; H -1.089 -1.612 -3.341; H -2.007 -1.301 -1.860"}}, {"species": "H2O", "name": "water", "formula": "H2O", "smiles": "O", "spin": "singlet"}, {"species": "Se(NEt2)(OH)", "name": "(diethylamido)(hydroxo)selenium", "formula": "C4H11NOSe", "spin": "singlet", "starts_relaxed": {"by the learned potential": 40, "by DFT, until clearly higher": 3}, "in_PBE0-D3(BJ)": {"bonds_to_the_centre": [{"ligand": "NEt2", "count": 1, "distances_Å": {"Se–N": 1.79}, "bond_order": 1.04, "relaxed_force_constant_N_per_m": 345, "ligand's_intrinsic_charge_e": -0.15}, {"ligand": "OH", "count": 1, "distances_Å": {"Se–O": 1.829}, "bond_order": 0.79, "relaxed_force_constant_N_per_m": 288, "ligand's_intrinsic_charge_e": -0.38}], "angles_degrees": {"N–Se–O": [106]}, "centre's_charge_e": {"intrinsic": 0.53, "Bader": 0.84}, "dipole_moment_D": 2.1, "highest_filled_level_eV": -6.32, "orbital_gap_eV": 5.63, "zero_point_energy_kJ_per_mol": 403.2, "entropy_at_298_K_J_per_mol_K": 408, "strongest_harmonic_infrared_bands_[cm⁻¹,km/mol]": [[416, 63], [609, 63], [3054, 61], [3129, 53], [3868, 62]], "atoms_Å": "Se 0.000 0.000 0.000; C -2.124 -1.973 1.515; C -2.494 -0.547 1.175; N -1.345 0.349 1.128; C -1.644 1.748 1.408; C -2.525 2.438 0.379; H -1.464 -2.401 0.759; H -1.610 -2.019 2.476; H -3.023 -2.590 1.570; H -3.064 -0.517 0.237; H -3.160 -0.151 1.949; H -2.123 1.784 2.394; H -0.692 2.272 1.494; H -2.051 2.421 -0.603; H -3.500 1.953 0.296; H -2.695 3.477 0.668; O -0.641 0.403 -1.665; H -1.008 -0.407 -2.028"}}, {"species": "HNEt2", "name": "diethylamine", "formula": "C4H11N", "smiles": "CCNCC", "spin": "singlet"}], "run_times": ["search over shapes, conformers and spins, with the learned potential OrbMol-v2, 4 runs (3 to 31 atoms): 13 to 566 s each on 4 vCPUs (AMD EPYC, Intel Xeon).", "PBE0-D3(BJ) relaxations and vibrations, in the DFT code (31 atoms): 324 s on 16 vCPUs (AMD EPYC).", "single points in four functionals, with PBE0's charges and bond orders, in the DFT code, 2 runs (31 to 34 atoms): 154 to 314 s each on 16 vCPUs (AMD EPYC).", "PBE0-D3(BJ) relaxations and vibrations, in the DFT code, 2 runs (3 to 16 atoms): 7 to 40 s each on 4 vCPUs (AMD EPYC).", "single points in four functionals, with PBE0's charges and bond orders, in the DFT code, 2 runs (3 to 16 atoms): 13 to 66 s each on 4 vCPUs (AMD EPYC).", "PBE0-D3(BJ) relaxations and vibrations, in the DFT code (18 atoms): 275 s on 8 vCPUs (AMD EPYC).", "single points in four functionals, with PBE0's charges and bond orders, in the DFT code (18 atoms): 114 s on 8 vCPUs (Intel Xeon).", "CCSD(T) in a triple-zeta basis, and MP2 in a quadruple-zeta one, in the DFT code, 2 runs (31 to 34 atoms): 55 to 67 s each on one H200.", "CCSD(T) in a triple-zeta basis, and MP2 in a quadruple-zeta one, in the DFT code (3 atoms): 3 s on 4 vCPUs (AMD EPYC).", "CCSD(T) in a triple-zeta basis, and MP2 in a quadruple-zeta one, in the DFT code, 2 runs (16 to 18 atoms): 30 to 343 s each on 16 vCPUs (AMD EPYC).", "search for the saddle point, with the learned potential OrbMol-v2 (34 atoms): 1,767 s on 4 vCPUs (AMD EPYC).", "PBE0-D3(BJ) saddle search and vibrations, in the DFT code (34 atoms): 739 s on 16 vCPUs (AMD EPYC)."]}